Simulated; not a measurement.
{"formula": "Y3Co11B4", "space_group": "P6/mmm", "property": "a calculation that gave no result", "of": {"calculation": "quasi-harmonic phonons", "settings": {"functional": "r2SCAN", "axes": true}}, "method": {"name": "quasi-harmonic phonons, for the crystal as relaxed in r²SCAN", "program": "dft"}, "notes": ["The remaining notes are on the crystal's structure and ground state.", "r²SCAN puts the magnetic metals Cr, Fe and Co too low in energy beside many of their compounds, so one that has been made can seem unstable, most of all where that element is among its competing phases.", "r²SCAN can give a metal moments that are too large, or that the real one lacks, and can choose the wrong order."], "caution": "Some of these results are doubtful; see the notes after them.", "structure": {"cell": {"a": 5.035, "c": 9.671}, "sites": [["Y", "1a", 0, 0, 0], ["Y", "2e", 0, 0, 0.3443], ["Co", "2c", "1/3", "2/3", 0], ["Co", "3g", 0.5, 0, 0.5], ["Co", "6i", 0.5, 0, 0.1996], ["B", "4h", "1/3", "2/3", 0.352]], "relaxed_in": "r²SCAN", "starting_structure": "a calculated one from the Open Quantum Materials Database"}, "ground_state": {"method": "r²SCAN", "program": "dft", "energy_above_hull_meV_per_atom": 46, "magnetic_order": "ferromagnetic", "kind_of_order_is_decided_in_this_method": false}, "notes_on_the_results": {"notes": ["Those differ slightly, which adds to the error of any difference between the runs, and can by itself fail a check.", "The expansion isn't settled, since at face value there is an imaginary mode of 272i cm⁻¹ at L, which has 81% of its kinetic energy on Co. Also, the force constants change too little with strain to be told from their noise.", "The remaining notes are on the crystal's structure and ground state.", "The magnetic order is undecided, since the lowest states are too close to rank with confidence."]}, "run_times": {"this_calculation": ["The learned potential PET-OMat, relaxation, and quasi-harmonic phonons in supercells (18-atom unit cell): 2.9 min on 4 vCPUs (AMD EPYC).", "The learned potential PET-OMat, search for soft phonons and shears in small supercells, with nothing relaxed (18-atom unit cell, 4 irreducible q-points): 30 s on 4 vCPUs (AMD EPYC).", "The learned potential PET-MAD, search for soft phonons and shears in small supercells, with nothing relaxed (18-atom unit cell, 4 irreducible q-points): 54 s on 4 vCPUs (AMD EPYC).", "r²SCAN single point, 68 runs (spin-polarised): from 25 s (36 atoms, 90 k-points) to 13 min (36 atoms, 84 k-points) on 16 vCPUs, summing to 6.9 h.", "r²SCAN single point, 13 runs (18 atoms, 256 k-points, spin-polarised): 68 to 84 s each on 4 vCPUs (Intel Xeon), summing to 17 min.", "r²SCAN single point (18 atoms, 256 k-points, spin-polarised): 1.8 min on 4 vCPUs (AMD EPYC).", "Together these used 112 vCPU-hours."]}}